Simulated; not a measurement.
{"formula": "BaPtGe", "space_group": "P2_13", "property": "Bader charges", "method": {"name": "r²SCAN, with Bader's analysis of the density", "program": "our DFT code", "known_error": "In our tests on over 100 crystals, our DFT code's and VASP's mean charges of an element differed by 0.01 e in the median, and by about 0.3 e at most, in perchlorates, where our DFT code's match a calculation with all the electrons."}, "notes": ["A Bader charge is not an oxidation state: in a salt it's usually smaller, and in an alloy it also counts how the atoms share the space.", "Our own script averages the atoms' charges, and gives any maximum of the density on a bond between two like atoms of a non-metal or metalloid to those atoms.", "Electrons between the atoms, as in an electride, count as an atom's unless the density has a maximum there.", "The values leave out spin–orbit coupling."], "values": {"mean_charges_e": {"Ba": 1.29, "Pt": -1.26, "Ge": -0.03}, "mean_basin_volumes_Å3": {"Ba": 27.4, "Pt": 29.2, "Ge": 21.7}}, "structure": {"cell": {"a": 6.791}, "sites": [["Ba", "4a", 0.1123, 0.1123, 0.1123], ["Pt", "4a", 0.8412, 0.8412, 0.8412], ["Ge", "4a", 0.4073, 0.4073, 0.4073]], "relaxed_in": "r²SCAN", "starting_structure": "a measured one from the Crystallography Open Database"}, "ground_state": {"method": "r²SCAN", "program": "our DFT code", "energy_above_hull_meV_per_atom": 0, "magnetic_order": "none"}, "run_times": {"this_property": ["Our DFT code, r²SCAN single point with Bader charges (12 atoms, 250 k-points): 33 s on 4 vCPUs (Intel Xeon)."]}}